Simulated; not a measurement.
{"formula": "KLiNp2Cl8", "space_group": "P-1", "property": "electric field gradients and quadrupole couplings", "method": {"name": "r²SCAN+U (U = 1 eV on Np)", "program": "dft", "known_error": "In our tests on 74 crystals, none a known magnet or with a U, 83 quadrupole couplings lay typically 10% from the measured ones, but small ones can be far off, and in four salts with nearly degenerate d orbitals Fe's Mössbauer splittings were mostly 1.6 to 3 times too large."}, "notes": ["The gradients are for atoms at rest. Vzz is the tensor's principal value of largest size. A coupling is the size of eQVzz/h, for the isotope's tabulated quadrupole moment Q (Stone, IAEA, INDC(NDS)-0833, 2021). A site's number counts its element's sites in the structure's order.", "Spin–orbit coupling is left out, which can move the gradients at and beside Np. In our tests it moved some heavy elements' by next to nothing, and Bi's in Bi₂Se₃ by over half.", "The gradients are those of the magnetic state, whose order, uneven filling of the orbitals or slight distortion can give a site a gradient or an asymmetry that the structure's symmetry forbids. Where it makes a site's atoms differ, the largest is given. An NQR line leaves out the hyperfine field of that order, which would split it.", "The remaining notes are on the crystal's structure and ground state.", "The ground state's moments on neptunium are the spins alone, without the orbital moments that spin–orbit coupling brings. The real moments on neptunium, and their order, may be quite different, or they may vanish.", "With spin–orbit coupling a gap in r²SCAN+U is usually too narrow, so it needn't be nearer the real one than the gap without.", "r²SCAN+U can choose the wrong magnetic order, or give one to a crystal that really has none."], "caution": "The crystal's structure or ground state is in some doubt; see the notes after the results.", "structure": {"cell": {"a": 6.422, "b": 6.623, "c": 8.6, "alpha": 90.55, "beta": 90.98, "gamma": 94.17}, "sites": [["K", "1a", 0, 0, 0], ["Li", "1b", 0, 0, 0.5], ["Np", "2i", 0.4998, 0.4991, 0.2589], ["Cl", "2i", 0.228, 0.1699, 0.2904], ["Cl", "2i", 0.2323, 0.1661, 0.719], ["Cl", "2i", 0.2756, 0.6618, 0.4983], ["Cl", "2i", 0.2851, 0.6415, 0.9985]], "relaxed_in": "r²SCAN+U (U = 1 eV on Np)", "starting_structure": "a calculated one from the Alexandria database"}, "values": {"sites": {"K": {"Vzz_1e21_V_per_m2": -1.66, "asymmetry": 0.22, "isotope": "39K", "quadrupole_coupling_size_MHz": 2.41, "highest_NQR_line_MHz": 1.22}, "Li": {"Vzz_1e21_V_per_m2": 0.118, "asymmetry": 0.23, "isotope": "7Li", "quadrupole_coupling_size_MHz": 0.114, "highest_NQR_line_MHz": 0.058}, "Np": {"Vzz_1e21_V_per_m2": null}, "Cl1": {"Vzz_1e21_V_per_m2": 4.06, "asymmetry": 0.45, "Vzz_axis": "at 28° to its shortest bond (to Li)", "isotope": "35Cl", "quadrupole_coupling_size_MHz": 8.02, "highest_NQR_line_MHz": 4.14}, "Cl2": {"Vzz_1e21_V_per_m2": 4.01, "asymmetry": 0.42, "Vzz_axis": "at 25° to its shortest bond (to Li)", "isotope": "35Cl", "quadrupole_coupling_size_MHz": 7.91, "highest_NQR_line_MHz": 4.07}, "Cl3": {"Vzz_1e21_V_per_m2": -6.71, "asymmetry": 0.01, "Vzz_axis": "at 88° to its shortest bond (to Np)", "isotope": "35Cl", "quadrupole_coupling_size_MHz": 13.3, "highest_NQR_line_MHz": 6.63}, "Cl4": {"Vzz_1e21_V_per_m2": -4.03, "asymmetry": 0.79, "Vzz_axis": "at 87° to its shortest bond (to Np)", "isotope": "35Cl", "quadrupole_coupling_size_MHz": 7.97, "highest_NQR_line_MHz": 4.38}}}, "ground_state": {"method": "r²SCAN+U", "program": "dft", "energy_above_hull_meV_per_atom": 92, "magnetic_order": "ferromagnetic", "kind_of_order_is_decided_in_this_method": false}, "notes_on_the_results": {"notes": ["In 10²¹ V/m², Vzz comes out as +27.4 (asymmetry 0.68) at Np. That isn't given as a value, since the f shell may be partly filled, and this calculation can't be relied on for which of its orbitals are filled.", "By Löwdin's projections, Cl1's p orbital along the axis of Vzz holds 1.80 electrons, and the two across it 1.89 each on average; Cl3's p orbital along the axis of Vzz holds 1.88 electrons, and the two across it 1.77 each on average; Cl4's p orbital along the axis of Vzz holds 1.88 electrons, and the two across it 1.79 each on average. These counts move charge from anions to cations, so they compare only between sites with like neighbours, and to about 0.03 electron. In our tests an imbalance of under 0.2 electron followed the gradient poorly.", "The remaining notes are on the crystal's structure and ground state.", "The magnetic order is undecided, since the lowest states are too close to rank with confidence.", "The electrons with a U may settle in several states, and this is the lowest that a search found in this cell. An order of f orbitals can distort a crystal far more here than it really does."]}, "run_times": {"this_property": ["r²SCAN+U single point with electric field gradients (12 atoms, 120 k-points, spin-polarised): 45 s on 16 vCPUs (Intel Xeon).", "r²SCAN+U single point (12 atoms, 120 k-points, spin-polarised): 70 s on 16 vCPUs (Intel Xeon).", "Together these used 31 vCPU-minutes."]}}